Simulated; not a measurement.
{"formula": "Sc4RuRh2Sn", "space_group": "R-3m", "property": "optical response and colour of a metal", "method": {"name": "r²SCAN", "program": "dft", "known_error": "In our tests on 21 metals, its reflectance near 633 nm missed the measured one by 4 percentage points in the median, but by 19 to 28 in copper, TiN and AuAl₂, and in an earlier test by 38 in VN."}, "notes": ["The spectrum is that of independent particles, without local fields or spin–orbit coupling. The free electrons' damping isn't calculated, but taken as 0.1 eV. The transitions between bands are smeared by 0.1 eV, and their lifetimes, which would smooth peaks and dips, are left out.", "A reflectance is a flat surface's at normal incidence, and the colour is that of its mirror reflection in daylight. They and ε are means over polarisations. The film is free-standing and has that mean ε, and the sunlight is AM1.5G. The sphere is far smaller than the wavelength, and a value for a range is a mean over photon energy. The dip is the lowest clear local minimum from 390 to 750 nm, and its place is only rough.", "The lowest plasmon is taken as the first energy at which ε₁ rises through zero with an ε₂ under 2, or under 5 if that zero is sharp. The strongest peak of energy loss can lie far higher. Over 8 eV ε₁ often grazes zero, so the plasmon can be many eV wide, and another zero could have counted. Its energy hasn't been tested against measurement."], "structure": {"cell": {"a": 4.63, "c": 23.173}, "sites": [["Sc", "6c", 0, 0, 0.1155], ["Sc", "6c", 0, 0, 0.3693], ["Ru", "3a", 0, 0, 0], ["Rh", "6c", 0, 0, 0.2518], ["Sn", "3b", 0, 0, 0.5]], "relaxed_in": "r²SCAN", "starting_structure": "a calculated one from the Alexandria database"}, "values": {"unscreened_plasma_energy_of_free_electrons_eV": 4.11, "least_unscreened_plasma_energy_over_polarisations_eV": 3.85, "polarisation_of_plasmon_and_onset": "none, as they are those of the mean ε", "lowest_plasmon_eV": 13.16, "interband_onset_eV": null, "reflectance_percent": {"450 nm": 40, "550 nm": 36, "633 nm": 42, "650 nm": 44}, "permittivity_at_633_nm": {"ε1": 0.26, "ε2": 9.6}, "dip_in_reflectance": {"wavelength_nm": 550, "reflectance_percent": 36}, "interband_ε2": {"0.5 eV": 100, "0.75 eV": 64, "1 eV": 34, "1.25 eV": 19, "1.5 eV": 13, "2 eV": 9.3, "3 eV": 11, "5 eV": 12}, "colour_CIELAB": {"L*": 68, "a*": 3, "b*": -3, "C*": 4}, "sunlight_absorbed_by_an_opaque_piece_percent": 43, "daylight_through_a_10_nm_film_percent": 40, "width_of_hyperbolic_range_eV": 0.0, "absorption_of_a_small_sphere_in_water_um2_per_um3": {"400 to 700 nm": 17, "700 to 1350 nm": 7.4}, "mean_interband_ε2_from_800_to_2500_nm": 42}, "ground_state": {"method": "r²SCAN", "program": "dft", "energy_above_hull_meV_per_atom": 78, "magnetic_order": "none"}, "notes_on_the_results": {"notes": ["The free electrons' plasma energy is 4.11 eV (4.2 across c and 3.9 along c). The mean ε₁ first rises through zero at 1.94 eV, but with an ε₂ of 9.6 that is too damped to count as a plasmon. The lowest zero that is sharp, or has little loss, is the plasmon at 13.16 eV.", "Up to 8 eV, the mean ε₂ of the transitions between bands has a local peak of 17 at 3.8 eV. It is already over 1 at 0.3 eV, the lowest energy that is looked at, so no onset is given. A clear window, in which it stays under 1 just above the plasmon, is looked for only where the plasmon lies under 5 eV.", "At 633 nm, by axis, ε is −1.1 + 8.6i across c and 2.9 + 12i along c.", "Between 0.5 and 5 eV, a small sphere of it in water absorbs with its most prominent peak at 1.92 eV, where its cross-section for each volume is 20 μm² per μm³ and ε is −1.8 + 8.7i for the polarisation that absorbs most. By 5 eV that cross-section has risen further, to 45. The sphere's plasmon needs ε₁ near −3.5 and a small ε₂.", "From 1.70 eV to 2.01 eV, ε₁ is negative for one polarisation and positive for another. But to count as hyperbolic it has to be larger in size than ε₂ in both, and no such range is 0.05 eV wide. Within that stretch it comes nearest at 1.92 eV, where ε is −1.8 + 8.7i across c and 2.5 + 12i along c."]}, "run_times": {"this_property": ["r²SCAN single point with independent-particle optics (8 atoms, 500 k-points, 133 bands, k·p interpolation between the k-points): 84 s on 4 vCPUs (AMD EPYC)."]}}